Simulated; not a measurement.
{"formula": "MgTiSiO5", "space_group": "P1", "property": "electric field gradients and quadrupole couplings", "method": {"name": "r²SCAN", "program": "dft", "known_error": "In our tests on 74 crystals, 83 quadrupole couplings of various elements lay typically 10% from the measured ones, and within 25% four times in five, though small ones can be far off."}, "notes": ["The gradients are for atoms at rest. Vzz is the tensor's principal value of largest size. A coupling is the size of eQVzz/h, for the isotope's tabulated quadrupole moment Q (Stone, IAEA, INDC(NDS)-0833, 2021). A site's number counts its element's sites in the structure's order.", "The remaining notes are on the crystal's structure and ground state.", "In a wide-gap oxide of Ti, V, Nb, Ta, Mo or W, the gap in r²SCAN is typically 0 to 15% below the measured edge of absorption, by our tests."], "caution": "Some of these results are doubtful; see the notes after them.", "values": {"sites": {"Mg1": {"Vzz_1e21_V_per_m2": 2.79, "asymmetry": 0.88, "isotope": "25Mg", "quadrupole_coupling_size_MHz": 13.4, "highest_NQR_line_MHz": 3.62}, "Mg2": {"Vzz_1e21_V_per_m2": 2.81, "asymmetry": 0.86, "isotope": "25Mg", "quadrupole_coupling_size_MHz": 13.5, "highest_NQR_line_MHz": 3.66}, "Ti1": {"Vzz_1e21_V_per_m2": -8.14, "asymmetry": 0.7, "Vzz_axis": "towards a neighbouring O", "isotope": "49Ti", "quadrupole_coupling_size_MHz": 48.6, "highest_NQR_line_MHz": 9.89}, "Ti2": {"Vzz_1e21_V_per_m2": 6.07, "asymmetry": 0.43, "Vzz_axis": "towards a neighbouring O", "isotope": "49Ti", "quadrupole_coupling_size_MHz": 36.3, "highest_NQR_line_MHz": 7.62}, "Si1": {"Vzz_1e21_V_per_m2": -1.76, "asymmetry": 0.66}, "Si2": {"Vzz_1e21_V_per_m2": -1.8, "asymmetry": 0.62}, "O1": {"Vzz_1e21_V_per_m2": 4.65, "asymmetry": 0.21, "isotope": "17O", "quadrupole_coupling_size_MHz": 2.88, "highest_NQR_line_MHz": 0.856}, "O2": {"Vzz_1e21_V_per_m2": 4.62, "asymmetry": 0.19, "isotope": "17O", "quadrupole_coupling_size_MHz": 2.86, "highest_NQR_line_MHz": 0.852}, "O3": {"Vzz_1e21_V_per_m2": 5.3, "asymmetry": 0.17, "isotope": "17O", "quadrupole_coupling_size_MHz": 3.28, "highest_NQR_line_MHz": 0.978}, "O4": {"Vzz_1e21_V_per_m2": 5.18, "asymmetry": 0.88, "isotope": "17O", "quadrupole_coupling_size_MHz": 3.21, "highest_NQR_line_MHz": 0.864}, "O5": {"Vzz_1e21_V_per_m2": -1.83, "asymmetry": 0.71, "isotope": "17O", "quadrupole_coupling_size_MHz": 1.13, "highest_NQR_line_MHz": 0.314}, "O6": {"Vzz_1e21_V_per_m2": -5.09, "asymmetry": 0.97, "isotope": "17O", "quadrupole_coupling_size_MHz": 3.15, "highest_NQR_line_MHz": 0.837}, "O7": {"Vzz_1e21_V_per_m2": -5.1, "asymmetry": 0.97, "isotope": "17O", "quadrupole_coupling_size_MHz": 3.15, "highest_NQR_line_MHz": 0.838}, "O8": {"Vzz_1e21_V_per_m2": -2.06, "asymmetry": 0.31, "isotope": "17O", "quadrupole_coupling_size_MHz": 1.27, "highest_NQR_line_MHz": 0.375}, "O9": {"Vzz_1e21_V_per_m2": 5.1, "asymmetry": 0.88, "isotope": "17O", "quadrupole_coupling_size_MHz": 3.15, "highest_NQR_line_MHz": 0.851}, "O10": {"Vzz_1e21_V_per_m2": 5.13, "asymmetry": 0.13, "isotope": "17O", "quadrupole_coupling_size_MHz": 3.18, "highest_NQR_line_MHz": 0.95}}}, "structure": {"cell": {"a": 5.16, "b": 5.388, "c": 6.988, "alpha": 105.23, "beta": 101.95, "gamma": 107.97}, "sites": [["Mg", "1a", 0, 0, 0], ["Mg", "1a", 0.3182, 0.5841, 0.4117], ["Ti", "1a", 0.6572, 0.2934, 0.2123], ["Ti", "1a", 0.6632, 0.2889, 0.7128], ["Si", "1a", 0.3476, 0.615, 0.9472], ["Si", "1a", 0.972, 0.9682, 0.4614], ["O", "1a", 0.0605, 0.4969, 0.7493], ["O", "1a", 0.2602, 0.0851, 0.6576], ["O", "1a", 0.3502, 0.4279, 0.102], ["O", "1a", 0.3545, 0.9152, 0.0861], ["O", "1a", 0.5616, 0.3636, 0.4515], ["O", "1a", 0.6319, 0.6474, 0.8722], ["O", "1a", 0.6882, 0.9348, 0.5368], ["O", "1a", 0.7587, 0.219, 0.9557], ["O", "1a", 0.9648, 0.6685, 0.3206], ["O", "1a", 0.9688, 0.1569, 0.3077]], "relaxed_in": "r²SCAN", "starting_structure": "a calculated one from the Alexandria database"}, "ground_state": {"method": "r²SCAN", "program": "dft", "energy_above_hull_meV_per_atom": 57, "magnetic_order": "none"}, "notes_on_the_results": {"notes": ["Where the asymmetry is near 1, Vzz's sign and axis say little."]}, "run_times": {"this_property": ["r²SCAN single point with electric field gradients (16 atoms, 245 k-points): 15 s on 16 vCPUs (AMD EPYC)."]}}